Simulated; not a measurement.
{"formula": "Eu2RhIrSn4", "space_group": "Amm2", "property": "orbital make-up of the electronic states", "method": {"name": "r²SCAN, with Löwdin's projections of the states", "program": "our DFT code", "known_error": "In our tests on 61 crystals, our DFT code and VASP agreed within 0.05 eV on a centre and 1 point on a share nine times in ten, but another choice of orbitals often changes a share by 10 to 60% of itself, and typically moves a centre by 0.1 eV, or by 0.3 for an early metal's d and 0.7 for a metal's p."}, "notes": ["Our DFT code projects the states on free atoms' orbitals, made orthogonal by Löwdin's method, and our own script averages over energy, so counts and shares are approximate.", "A shell's centre is the mean energy of the middle 80% of its filled states, over all its element's atoms, and its marks are the means around their 10% and 90% points. Its count includes its share of the bonds, so a formally empty shell has one too.", "Energies are from the Fermi level, and states are counted down to −12 eV, or −17 for Eu 5d, Sn 5s and Sn 5p. A shell may have gaps between its marks, so its centre is a mean and needn't be a level. Weight in a distant band can pull a mark far out, and the centre too.", "Densities of states are of both spins, and are converged to about 5%, except beside narrow peaks and in dips. Those at the Fermi level are averaged over about 0.1 eV, so beside a steep edge they take in its tail.", "The rest of the states lies in shells that aren't named, such as most elements' outer s, or in no orbital, as between the atoms. Most metals' empty p shells aren't projected on, so their neighbours' counts and shares take in part of that weight.", "The d shell of Eu is wide enough to take in part of the neighbours' states, so its weight in the filled states and at the Fermi level can be too high.", "These states are calculated without spin–orbit coupling, which would split Eu 4f, Ir 5d and Sn 5p.", "The remaining notes are on the crystal's structure and ground state.", "r²SCAN puts Eu's filled 4f levels too high, which narrows the gap of a compound of divalent Eu or closes it, and its volume can be 5% too small.", "r²SCAN can choose the wrong magnetic order in a metal."], "caution": "The crystal's structure or ground state is in some doubt; see the notes after the results.", "values": {"filled_shells": {"Eu 5d": {"electrons_per_atom": 1.8, "centre_eV": -3.17, "lower_mark_eV": -8.2, "upper_mark_eV": -0.5}, "Eu 4f": {"electrons_per_atom": 6.8, "centre_eV": -0.32, "lower_mark_eV": -0.5, "upper_mark_eV": -0.2}, "Rh 4d": {"electrons_per_atom": 8.5, "centre_eV": -2.47, "lower_mark_eV": -4.2, "upper_mark_eV": -1.1}, "Ir 5d": {"electrons_per_atom": 8.2, "centre_eV": -2.64, "lower_mark_eV": -4.6, "upper_mark_eV": -1.1}, "Sn 5s": {"electrons_per_atom": 1.3, "centre_eV": -7.73, "lower_mark_eV": -9.8, "upper_mark_eV": -3.2}, "Sn 5p": {"electrons_per_atom": 2.6, "centre_eV": -3.1, "lower_mark_eV": -6.5, "upper_mark_eV": -0.7}}, "states_at_the_fermi_level_per_eV_per_atom": 0.57, "mean_states_per_eV_per_atom_in_ranges_from_the_fermi_level": {"−1.5 to 0 eV": 1.68, "−0.3 to 0 eV": 2.75, "0 to 0.3 eV": 0.46, "0 to 1.5 eV": 0.4}, "shares_at_the_fermi_level_percent": {"Eu 4f": 36, "Sn 5p": 22, "Eu 5d": 15, "Ir 5d": 10, "Rh 4d": 9, "Sn 5s": 4, "the rest": 4}, "states_at_the_fermi_level_per_eV_per_atom_of_its_element": {"Eu 5d": 0.35, "Eu 4f": 0.81, "Rh 4d": 0.4, "Ir 5d": 0.44, "Sn 5s": 0.05, "Sn 5p": 0.25}}, "structure": {"cell": {"a": 7.489, "b": 4.392, "c": 11.275}, "sites": [["Eu", "2a", 0, 0, 0], ["Eu", "2b", 0.5, 0, 0.1279], ["Rh", "2a", 0, 0, 0.2742], ["Ir", "2b", 0.5, 0, 0.8527], ["Sn", "4c", 0.201, 0, 0.7118], ["Sn", "4c", 0.2973, 0, 0.4131]], "relaxed_in": "r²SCAN", "starting_structure": "a calculated one from the Open Quantum Materials Database"}, "ground_state": {"method": "r²SCAN", "program": "our DFT code", "energy_above_hull_meV_per_atom": 2, "magnetic_order": "ferromagnetic", "kind_of_order_is_decided_in_this_method": false}, "notes_on_the_results": {"notes": ["Within 1.5 eV of the Fermi level the density of states, per eV and atom and averaged over about 0.1 eV, is highest (7.09) at −0.30 eV. It stays above half of that from −0.42 to −0.18 eV. Within 1.5 eV of the Fermi level it is lowest (0.34) at +0.65 eV.", "The remaining notes are on the crystal's structure and ground state.", "The magnetic order is undecided, since the lowest states are too close to rank with confidence.", "Spin–orbit coupling takes the ground state's density of states at the Fermi level from 0.57 to 0.77 per eV per atom. So large a change may come from a sharp peak, and is then unreliable."]}, "run_times": {"this_property": ["Our DFT code, r²SCAN single point with density of states (8 atoms, 405 k-points, 2,304-point k-mesh for the density of states, spin-polarised): 5.2 min on 16 vCPUs (Intel Xeon)."]}}